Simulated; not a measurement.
{"formula": "LaZnSi", "space_group": "I-4m2", "property": "relaxed structure and formation energy", "method": {"name": "r²SCAN", "program": "dft", "known_error": "On alloys and other crystals with few anions or none in our tests, it missed measured formation enthalpies by 0.05 eV per atom and volumes by 1.5% on average. Its competing phases and elements may have used any of our builds. Put on one zero, their energies agreed within 0.13 meV per atom in nine of ten, but about one magnetic run in fifty ended in another state."}, "notes": ["A learned potential took the relaxation's first steps, and DFT finished it. No distortion of lower symmetry was looked for, except any that an order of spins or orbitals brings, so the crystal may be unstable against one.", "The hull is built from a list of measured and predicted phases of these elements, in the same method. Most of those were relaxed by a learned potential and then loosely by DFT, which in a few left the potential's cell as it was.", "The states at the Fermi level are averaged over about 0.1 eV.", "A label such as La1 counts that element's sites, in the structure's order.", "The formation energy is relative to double hcp La, hcp Zn and diamond Si."], "caution": "Some of these results are doubtful; see the notes after them.", "values": {"formation_energy_eV_per_atom": -0.695, "energy_above_hull_meV_per_atom": 28, "cohesive_energy_eV_per_atom": 4.05, "band_gap_eV": 0.0, "states_at_fermi_level_per_eV_per_atom": 0.45, "unenhanced_sommerfeld_coefficient_mJ_per_K2_per_mol_of_atoms": 1.06, "density_g_per_cm3": 5.75, "volume_Å3_per_atom": 22.38, "magnetic_order": "ferromagnetic", "kind_of_order_is_decided_in_this_method": false, "net_moment_μB_per_formula_unit": 0.23, "dimensions_of_bonding": 3, "is_polar": false, "nearest_neighbours_Å": {"Si–Si": 2.38, "Zn–Zn": 2.47, "La–Zn": 3.23, "La–Si": 3.26}, "neighbours": {"La1": "4 Si at 3.26 Å and 8 Zn at 3.28 Å", "La2": "4 Zn at 3.23 Å and 8 Si at 3.26 Å", "Zn": "1 Zn at 2.47 Å, 2 Si at 2.47 Å and 6 La (2 at 3.23 and 4 at 3.28 Å)", "Si": "1 Si at 2.38 Å, 2 Zn at 2.47 Å and 6 La at 3.26 Å"}, "lowest_mixture_of_other_formulas": [{"formula": "La3Zn2Si4", "space_group": "C2/m", "share_of_atoms": 0.5, "formation_energy_eV_per_atom": -0.773, "structure_is_from": "Alexandria"}, {"formula": "La3Zn4Si2", "space_group": "C2/m", "share_of_atoms": 0.5, "formation_energy_eV_per_atom": -0.594, "structure_is_from": "Alexandria"}], "energy_above_that_mixture_meV_per_atom": -11}, "structure": {"cell": {"a": 4.294, "c": 14.569}, "sites": [["La", "2a", 0, 0, 0], ["La", "2c", 0, 0.5, 0.25], ["Zn", "4e", 0, 0, 0.4154], ["Si", "4f", 0, 0.5, 0.6682]], "relaxed_in": "r²SCAN", "before_relaxation": {"source": "a calculated one from the Alexandria database", "space_group": "I-4m2", "cell": {"a": 4.288, "c": 14.643}, "sites": [["La", "2a", 0, 0, 0], ["La", "2c", 0, 0.5, 0.25], ["Zn", "4e", 0, 0, 0.4153], ["Si", "4f", 0, 0.5, 0.6685]]}}, "notes_on_the_results": {"notes": ["The crystal lies 28 meV per atom above another structure of this formula, one built by analogy with a form of LaZnSn, in space group P6_3/mmc. That structure has a formation energy of −0.723 eV per atom and 22.6 Å³ per atom, and is listed with 12 atoms in its primitive cell. On its own mesh of k-points, that structure's gap is zero in r²SCAN.", "The magnetic order is undecided, since a rougher run with opposed spins, which are slight within the atomic spheres, ended near or below parallel spins and wasn't followed up. DFT often gives a metal weak moments that the real one lacks, so this one's may not be real."]}, "run_times": {"relaxation_and_ground_state": ["The learned potential PET-MAD, first guess at the structure, which DFT may not use (6 atoms): 13 s on 4 vCPUs (Intel Xeon).", "r²SCAN single point, 10 runs: from 5 s (6 atoms, 243 k-points, light settings) to 41 s (12 atoms, 128 k-points, spin-polarised, light settings) on 4 vCPUs, summing to 2.6 min.", "r²SCAN single point, 3 runs (12 atoms, spin-polarised, light settings): from 16 s (144 k-points) to 18 s (128 k-points) on 16 vCPUs, summing to 51 s.", "r²SCAN relaxation (6 atoms, 288 k-points, spin-polarised, 6 steps): 16 s on 16 vCPUs (Intel Xeon).", "r²SCAN single point with band energies (6 atoms, 800 k-points, bands at 172 k-points, spin-polarised): 16 s on 16 vCPUs (Intel Xeon).", "Together these used 33 vCPU-minutes."]}}